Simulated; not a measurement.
{"formula": "Mg2Rh5SiB2", "space_group": "P4/mbm", "property": "orbital make-up of the electronic states", "method": {"name": "r²SCAN, with Löwdin's projections of the states", "program": "our DFT code", "known_error": "In our tests on 61 crystals, our DFT code and VASP agreed within 0.05 eV on a centre and 1 point on a share nine times in ten, but another choice of orbitals often changes a share by 10 to 60% of itself, and typically moves a centre by 0.1 eV, or by 0.3 for an early metal's d and 0.7 for a metal's p."}, "notes": ["Our DFT code projects the states on free atoms' orbitals, made orthogonal by Löwdin's method, and our own script averages over energy, so counts and shares are approximate.", "A shell's centre is the mean energy of the middle 80% of its filled states, over all its element's atoms, and its marks are the means around their 10% and 90% points. Its count includes its share of the bonds, so a formally empty shell has one too.", "Energies are from the Fermi level, and states are counted down to −12 eV, or −17 for Si 3p and B 2p. A shell may have gaps between its marks, so its centre is a mean and needn't be a level. Weight in a distant band can pull a mark far out, and the centre too.", "Densities of states are of both spins, and are converged to about 5%, except beside narrow peaks and in dips. Those at the Fermi level are averaged over about 0.1 eV, so beside a steep edge they take in its tail.", "The rest of the states lies in shells that aren't named, such as most elements' outer s, or in no orbital, as between the atoms. Most metals' empty p shells aren't projected on, so their neighbours' counts and shares take in part of that weight."], "values": {"filled_shells": {"Rh 4d": {"electrons_per_atom": 8.4, "centre_eV": -3.29, "lower_mark_eV": -6.1, "upper_mark_eV": -1.4}, "Si 3p": {"electrons_per_atom": 2.8, "centre_eV": -4.66, "lower_mark_eV": -7.6, "upper_mark_eV": -1.4}, "B 2p": {"electrons_per_atom": 2.5, "centre_eV": -4.85, "lower_mark_eV": -6.8, "upper_mark_eV": -1.6}}, "states_at_the_fermi_level_per_eV_per_atom": 0.18, "mean_states_per_eV_per_atom_in_ranges_from_the_fermi_level": {"−1.5 to 0 eV": 0.44, "−0.3 to 0 eV": 0.18, "0 to 0.3 eV": 0.19, "0 to 1.5 eV": 0.33}, "shares_at_the_fermi_level_percent": {"Rh 4d": 70, "B 2p": 9, "Si 3p": 6, "the rest": 16}, "states_at_the_fermi_level_per_eV_per_atom_of_its_element": {"Rh 4d": 0.25, "Si 3p": 0.1, "B 2p": 0.078}}, "structure": {"cell": {"a": 9.26, "c": 2.883}, "sites": [["Mg", "4g", 0.1746, 0.6746, 0], ["Rh", "2c", 0, 0.5, 0.5], ["Rh", "8j", 0.072, 0.2093, 0.5], ["Si", "2a", 0, 0, 0], ["B", "4g", 0.3742, 0.8742, 0]], "relaxed_in": "r²SCAN", "starting_structure": "a calculated one from the Open Quantum Materials Database"}, "ground_state": {"method": "r²SCAN", "program": "our DFT code", "energy_above_hull_meV_per_atom": 0, "magnetic_order": "none"}, "notes_on_the_results": {"notes": ["Within 1.5 eV of the Fermi level the density of states, per eV and atom and averaged over about 0.1 eV, is highest (1.05) at the lower end of that range. Within 1.5 eV of the Fermi level it is lowest (0.17) at −0.15 eV."]}, "run_times": {"this_property": ["Our DFT code, r²SCAN single point with density of states (20 atoms, 192 k-points, 1,127-point k-mesh for the density of states): 34 s on 16 vCPUs (AMD EPYC)."]}}